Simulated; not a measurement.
{"formula": "Cu2MnAlTe4", "space_group": "I-42m", "property": "lattice thermal conductivity", "of": {"temperature_K": 300}, "method": {"name": "the phonons' Boltzmann equation with three-phonon, four-phonon and isotope scattering but none by electrons or spins, and wave-like tunnelling between branches, on forces from r²SCAN+rVV10", "program": "The DFT code, phono3py 4.13 and FourPhonon 1.3, with our own scripts for the force constants", "known_error": "In our test on six metals, against the lattice's part in published calculations that have the electrons' scattering, three came within 15% and three were about 2 to 4 times too high, and four carbides and nitrides that we checked for their high values were 4 to 9 times too high."}, "notes": ["The crystal is taken as perfectly ordered, and any mixing of its elements on one kind of site, as in a solid solution, would usually lower the conductivity, and greatly if their masses differ widely.", "The conductivity is a mean over directions, for the perfect lattice as it is at 0 K, whether or not that survives to this temperature.", "The force constants were fitted to the forces in 140 randomly displaced supercells, without the long-range forces of Born charges, which need a gap.", "The forces are those of the ferromagnetic state that was calculated, at 0 K. Heat that the spins carry is left out, and so is their scattering of phonons. That scattering would lower the lattice's part, above all where the spins are disordered.", "The strongest bonds set the cubic forces' share, which says little of a loosely held atom.", "The carriers' medians are weighted by the heat that each mode carries, and that of the free path needn't be the product of the other two. These medians follow whichever modes still carry the heat, so more scattering can raise them.", "Branches are counted from the lowest at each wavevector.", "The phonons' mesh has 1,210 wavevectors, and a listed mode's share of the heat is that of all its equivalent wavevectors together. The modes nearest Γ also stand for the longer waves that the mesh misses, so their shares, and those of the lowest frequencies, depend on the mesh. The four-phonon rates are sampled at random, so the lifetime and share of a mode that is scattered mostly that way can be far off.", "Tunnelling between branches is in the conductivity, and is left out of the shares of the heat and of the medians.", "The grains' walls are taken to scatter every phonon. The values by axis within one grain include tunnelling.", "The heat capacity and the diffusivity too are the vibrations' alone.", "The supercells' electrons are smeared by 0.2 eV, which weakens any anomaly that comes from the Fermi surface.", "Wavevectors q are in the reciprocal axes of the conventional cell.", "The values leave out spin–orbit coupling.", "The remaining notes are on the crystal's structure and ground state.", "r²SCAN+rVV10 can give a metal moments that are too large, or that the real one lacks, and can choose the wrong order."], "caution": "Some of these results are doubtful; see the notes after them.", "structure": {"cell": {"a": 6.026, "c": 11.99}, "sites": [["Cu", "4d", 0, 0.5, 0.25], ["Mn", "2a", 0, 0, 0], ["Al", "2b", 0, 0, 0.5], ["Te", "8i", 0.2464, 0.2464, 0.3682]], "relaxed_in": "r²SCAN+rVV10", "starting_structure": "a calculated one from the Alexandria database"}, "values": {"conductivity_W_per_m_K": 7.6, "conductivity_by_axis_W_per_m_K": {"a": 7.7, "b": 7.7, "c": 7.5}, "isotopically_pure_conductivity_W_per_m_K": 7.7, "conductivity_in_100_nm_grains_W_per_m_K": 3.4, "conductivity_by_axis_within_one_100_nm_grain_W_per_m_K": {"a": 3.5, "b": 3.5, "c": 3.3}, "frequency_below_which_heat_is_carried_in_100_nm_grains_cm-1": {"50%": 41, "90%": 91}, "percent_of_heat_by_the_lowest_three_branches_in_100_nm_grains": 60, "lattice_thermal_diffusivity_mm2_per_s": 5.3, "isochoric_heat_capacity_MJ_per_m3_K": 1.45, "heat_carriers": {"median_free_path_nm": 140, "median_speed_km_per_s": 1.8, "median_lifetime_ps": 76, "percent_of_heat_capacity_that_carries_half_the_heat": 0.97}, "frequency_below_which_heat_is_carried_cm-1": {"50%": 28, "90%": 70}, "percent_of_heat_by_frequency_cm-1": {"0 to 10": 8, "10 to 20": 21, "20 to 30": 24, "30 to 40": 17, "40 to 50": 9, "50 to 60": 5, "60 to 70": 5, "70 to 80": 3, "80 to 90": 2, "90 to 100": 2, "over 100": 3}, "percent_of_heat_by_branch": {"1": 27, "2": 29, "3": 24, "4": 1, "5": 3, "6": 3, "7 to 24": 13}, "modes_that_carry_the_most_heat": [{"branch": 3, "at": "q = (1/11, 0, 0)", "equivalent_wavevectors": 4, "frequency_cm-1": 18, "speed_km_per_s": 3.5, "lifetime_ps": 260, "percent_of_heat": 4.6}, {"branch": 3, "at": "q = (1/11, 0, 1/5)", "equivalent_wavevectors": 8, "frequency_cm-1": 28, "speed_km_per_s": 3.6, "lifetime_ps": 120, "percent_of_heat": 4.3}, {"branch": 2, "at": "q = (1/11, 0, 0)", "equivalent_wavevectors": 4, "frequency_cm-1": 10, "speed_km_per_s": 1.9, "lifetime_ps": 650, "percent_of_heat": 3.6}, {"branch": 3, "at": "q = (0, 0, 1/5)", "equivalent_wavevectors": 2, "frequency_cm-1": 19, "speed_km_per_s": 3.5, "lifetime_ps": 270, "percent_of_heat": 2.7}, {"branch": 3, "at": "q = (1/11, 1/11, 0)", "equivalent_wavevectors": 4, "frequency_cm-1": 27, "speed_km_per_s": 3.7, "lifetime_ps": 140, "percent_of_heat": 2.5}, {"branch": 3, "at": "q = (1/11, 1/11, 1/5)", "equivalent_wavevectors": 8, "frequency_cm-1": 34, "speed_km_per_s": 3.7, "lifetime_ps": 76, "percent_of_heat": 2.4}, {"branch": 2, "at": "q = (1/11, 0, 1/5)", "equivalent_wavevectors": 8, "frequency_cm-1": 15, "speed_km_per_s": 1.9, "lifetime_ps": 240, "percent_of_heat": 2.4}, {"branch": 1, "at": "q = (1/11, 0, 0)", "equivalent_wavevectors": 4, "frequency_cm-1": 10, "speed_km_per_s": 1.9, "lifetime_ps": 400, "percent_of_heat": 2.2}], "heat_capacity_weighted_anharmonic_linewidth_percent_of_frequency": 1.4, "cubic_forces_at_classical_thermal_displacements_percent_of_harmonic": 23, "four_phonon_percent_of_heat_carrying_phonons_scattering": 21, "tunnelling_percent_of_conductivity": 1}, "ground_state": {"method": "r²SCAN+rVV10", "program": "dft", "energy_above_hull_meV_per_atom": 30, "magnetic_order": "ferromagnetic"}, "notes_on_the_results": {"notes": ["Its phonons live so long that scattering by electrons, which is left out, may well dominate. So the conductivity may be several times too high, and fall too fast with temperature.", "In r²SCAN+rVV10 the crystal has no gap, or one of under 0.1 eV. Heat that electrons carry, which is most of a good metal's, is left out, and so is their scattering of phonons. In our test, InAs, InSb and black phosphorus, whose calculated gaps are under 0.1 eV, came within 13% of their measured conductivities. Cu, TiC and θ-TaN came within 15% of the lattice's part in published calculations that have that scattering, but W was 4 times as high. Al was about 2 to 3.5 times as high as published even without it. TiN, HfN, TaC and NbC, which were checked for their high values, were 4 to 9 times as high as published lattice parts.", "The conductivity would be 29% higher without four-phonon scattering, and 1% lower in the relaxation-time approximation.", "Our own correction for the longest sound waves, which phono3py's mesh samples poorly, gives 12% of the conductivity.", "By the fitted force constants, the lowest optical mode at Γ is 54 cm⁻¹, moving the atoms mostly perpendicular to c, with 63% of its kinetic energy on Te, 19% on Cu and 16% on Mn; and the lowest mode of the waves that double the cell, at q = (1/2, 0, 1/2), is 38 cm⁻¹, with 69% of its kinetic energy on Te and 24% on Cu. Under 40 cm⁻¹ the fit can be off by tens of cm⁻¹, and can hide a weak instability. A mode can be low because its atoms are heavy, so these shares needn't show which atom is held most loosely.", "A separate calculation of its harmonic spectrum, by frozen waves, found no imaginary mode at its own wavevectors."]}, "run_times": {"this_property": ["Drawing of randomly displaced supercells: 1 s on 4 vCPUs (AMD EPYC).", "r²SCAN+rVV10 single point, 144 runs (spin-polarised): from 26 s (24 atoms, 32 k-points) to 2.0 min (40 atoms, 60 k-points) on 16 vCPUs (AMD EPYC), summing to 2.1 h.", "phono3py and FourPhonon, phonon Boltzmann transport with three-phonon scattering and randomly sampled four-phonon processes, after a fit of force constants to given forces (8 atoms, 1,210 three-phonon q-points): 2.6 min on 16 vCPUs (Intel Xeon).", "Together these used 34 vCPU-hours."]}}